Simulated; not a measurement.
{"formula": "YAl2Sn", "space_group": "P4/mmm", "property": "plasma frequency and Fermi velocity", "method": {"name": "r²SCAN", "program": "The DFT code and BoltzTraP2 26.3.1", "known_error": "In our tests on 28 metals, its plasma frequencies missed the measured ones by 13% in the median and were mostly too high, most of all in the magnets Fe and FeSn, at 1.7 and 2.6 times the measured."}, "notes": ["BoltzTraP2 interpolated the bands from 1432 irreducible k-points. The sums over the Fermi surface are at 300 K, without spin–orbit coupling. The plasma frequency is Drude's, unscreened. All electrons are taken to have one mean free path λ, which isn't calculated. Correlations that make electrons heavier are left out."], "structure": {"cell": {"a": 4.409, "c": 4.392}, "sites": [["Y", "1a", 0, 0, 0], ["Al", "2e", 0, 0.5, 0.5], ["Sn", "1c", 0.5, 0.5, 0]], "relaxed_in": "r²SCAN", "starting_structure": "a calculated one from the Alexandria database"}, "values": {"plasma_frequency_eV": 7.19, "rms_fermi_velocity_1e5_m_per_s": 9.85, "resistivity_times_mean_free_path_1e-16_ohm_m2": 10.1, "lowest_plasma_frequency_eV": 6.94, "highest_plasma_frequency_eV": 7.66, "resistivity_times_mean_free_path_along_best_axis_1e-16_ohm_m2": 8.83, "resistivity_times_mean_free_path_along_worst_axis_1e-16_ohm_m2": 10.9}, "ground_state": {"method": "r²SCAN", "program": "dft", "energy_above_hull_meV_per_atom": 94, "magnetic_order": "none"}, "notes_on_the_results": {"notes": ["The plasma frequency is 6.94 eV in the ab plane and 7.66 along c, with a root mean square of 7.19. On their own k-mesh, these sums have 0.44 states per eV and atom at the Fermi level.", "The resistivity times λ is 10.9 × 10⁻¹⁶ Ω m² in the ab plane and 8.83 along c, with a harmonic mean of 10.1."]}, "run_times": {"this_property": ["r²SCAN single point with band energies, 6 runs (4 atoms, 500 k-points): from 5 s (bands at 100 k-points) to 9 s (bands at 320 k-points) on 4 vCPUs, summing to 39 s.", "r²SCAN single point with band energies (4 atoms, 500 k-points, bands at 1,432 k-points): 7 s on 16 vCPUs (AMD EPYC).", "BoltzTraP2, band interpolation and Boltzmann transport, 4 runs (4 atoms, 4 bands): from 8 s (231 irreducible k-points) to 21 s (1,432 irreducible k-points) on 4 vCPUs (AMD EPYC), summing to 50 s.", "Together these used 7.8 vCPU-minutes."]}}